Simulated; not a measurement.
{"series": "Exchange of hydroxide, oxide or water for C₄H₆O₆, to give M(III) with 1 × L-tartrate, at a net charge of 0", "what_changes": "the element M", "about": "These values are gathered from the members' own records, and the series may have further members that aren't given here. A pair of members is compared in the methods that have both. The methods disagree on it if two put it in opposite orders, each by more than any stated margin, and it's otherwise too close to tell if one is within that margin. Signs are counted likewise. A percentage is null where the mean size is within the margin. Agreement between methods doesn't show that they're right.", "quantities": [{"quantity": "log₁₀ K of exchange, with 12 outer waters", "methods_and_checks": ["Single points in def2-TZVPD and SMD water, with any CCSD(T) in a local approximation (DLPNO) and near its basis limit, on B3LYP-D4's structures and vibrations of the lowest forms that a learned potential proposed, at 25 °C. Any CCSD(T) has ωB97M-V's outer waters. All methods share their arrangements, which scatter by about 6 kJ/mol a solute, so small differences between members may be chance. We found too few measured constants of this sort to check it. As a rough guide, this is the check of our binding constants. Against 553 binding constants that were measured, or follow from measured constants, ωB97M-V's values with 12 outer waters were 2.5 powers of ten off on average (50% of their mean size), with a mean error of +1.8."], "members": [{"member": "B", "note": "[B(OH)₃] + C₄H₆O₆ ⇌ [B(C₄H₄O₆)(OH)] + 2 H₂O.", "ωB97M-V": -1.8, "PBE0-D3(BJ)": -1.4, "r²SCAN-D4": -2.2, "CCSD(T)": -1.0}, {"member": "As", "note": "[As(OH)₃] + C₄H₆O₆ ⇌ [As(C₄H₄O₆)(OH)] + 2 H₂O. Its record lists a doubt.", "ωB97M-V": 1.9, "PBE0-D3(BJ)": 1.6, "r²SCAN-D4": 0.4, "CCSD(T)": 2.7}, {"member": "Sb", "note": "[Sb(OH)₃] + C₄H₆O₆ ⇌ [Sb(C₄H₄O₆)(OH)(H₂O)₂].", "ωB97M-V": 6.2, "PBE0-D3(BJ)": 4.7, "r²SCAN-D4": 4.4}], "agreement": {"margin": 0.5, "all methods": {"on_each_member's_sign": {"agree": 2, "disagree": 0, "too_close_to_tell": 1}, "on_each_pair's_order": {"agree": 3, "disagree": 0}}, "PBE0-D3(BJ) against ωB97M-V": {"on_each_member's_sign": {"agree": 3, "disagree": 0}, "on_each_pair's_order": {"agree": 3, "disagree": 0}, "mean_difference": -0.467, "mean_absolute_difference_as_percent_of_the_mean_size": 22.2, "mean_absolute_difference_in_changes_between_members_as_percent_of_their_mean_size": 23.8}, "r²SCAN-D4 against ωB97M-V": {"on_each_member's_sign": {"agree": 2, "disagree": 0, "too_close_to_tell": 1}, "on_each_pair's_order": {"agree": 3, "disagree": 0}, "mean_difference": -1.23, "mean_absolute_difference_as_percent_of_the_mean_size": 37.4, "mean_absolute_difference_in_changes_between_members_as_percent_of_their_mean_size": 17.5}, "CCSD(T) against ωB97M-V": {"on_each_member's_sign": {"agree": 2, "disagree": 0}, "on_each_pair's_order": {"agree": 1, "disagree": 0}, "mean_difference": 0.8, "mean_absolute_difference_as_percent_of_the_mean_size": 43.2, "mean_absolute_difference_in_changes_between_members_as_percent_of_their_mean_size": 0.0}}}, {"quantity": "log₁₀ K of exchange, with no outer waters", "methods_and_checks": ["Single points in def2-TZVPD and SMD water, with any CCSD(T) in a local approximation (DLPNO) and near its basis limit, on B3LYP-D4's structures and vibrations of the lowest forms that a learned potential proposed, at 25 °C. Each species' form was chosen by ωB97M-V, allowing for outer waters, and so needn't be its lowest without them, or in another method. We found too few measured constants of this sort to check it. As a rough guide, this is the check of our binding constants. Against 553 binding constants that were measured, or follow from measured constants, ωB97M-V's values with no outer waters were 9.3 powers of ten off on average (185% of their mean size), with a mean error of +9.3."]}, {"quantity": "the product's shortest bond from the centre to that ligand, in Å", "methods_and_checks": ["B3LYP-D4 in C-PCM water, with no outer waters. Each species' form was chosen by ωB97M-V, allowing for outer waters, and so needn't be its lowest without them, or in another method."], "members": [{"member": "B", "note": "In [B(C₄H₄O₆)(OH)].", "B3LYP-D4": 1.38}, {"member": "As", "note": "In [As(C₄H₄O₆)(OH)].", "B3LYP-D4": 1.828}, {"member": "Sb", "note": "In [Sb(C₄H₄O₆)(OH)(H₂O)].", "B3LYP-D4": 2.046}]}]}